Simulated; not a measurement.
{"formula": "YCu2Ga5", "space_group": "Immm", "property": "electric field gradients and quadrupole couplings", "method": {"name": "r²SCAN", "program": "dft", "known_error": "In our tests on 74 crystals, 83 quadrupole couplings of various elements lay typically 10% from the measured ones, and within 25% four times in five, though small ones can be far off."}, "notes": ["The gradients are for atoms at rest. Vzz is the tensor's principal value of largest size. A coupling is the size of eQVzz/h, for the isotope's tabulated quadrupole moment Q (Stone, IAEA, INDC(NDS)-0833, 2021). A site's number counts its element's sites in the structure's order."], "caution": "Some of these results are doubtful; see the notes after them.", "structure": {"cell": {"a": 3.931, "b": 7.014, "c": 9.65}, "sites": [["Y", "2a", 0, 0, 0], ["Cu", "4j", 0.5, 0, 0.249], ["Ga", "2d", 0.5, 0, 0.5], ["Ga", "8l", 0, 0.191, 0.3532]], "relaxed_in": "r²SCAN", "starting_structure": "a guess, made by putting other elements into a known structure and scaling its cell"}, "values": {"sites": {"Y": {"Vzz_1e21_V_per_m2": 3.91, "asymmetry": 0.63}, "Cu": {"Vzz_1e21_V_per_m2": 1.06, "asymmetry": 0.39, "Vzz_axis": "along a", "isotope": "63Cu", "quadrupole_coupling_size_MHz": 5.61, "highest_NQR_line_MHz": 2.87}, "Ga1": {"Vzz_1e21_V_per_m2": -5.06, "asymmetry": 0.71, "isotope": "69Ga", "quadrupole_coupling_size_MHz": 20.9, "highest_NQR_line_MHz": 11.3}, "Ga2": {"Vzz_1e21_V_per_m2": -5.41, "asymmetry": 0.35, "isotope": "69Ga", "quadrupole_coupling_size_MHz": 22.4, "highest_NQR_line_MHz": 11.4}}}, "ground_state": {"method": "r²SCAN", "program": "dft", "energy_above_hull_meV_per_atom": 73, "magnetic_order": "none"}, "notes_on_the_results": {"notes": ["By Löwdin's projections, Cu's d orbitals hold 9.69 electrons, and dxy + dx²−y² − (dxz + dyz)/2 − dz² is 0.00, with z along the axis of Vzz. These counts move charge from anions to cations, so they compare only between sites with like neighbours, and to about 0.03 electron. A positive imbalance makes Vzz more positive, but uneven p orbitals, which aren't counted, often outweigh it.", "At Y, Ga1 and Ga2, a coarser mesh of k-points may change the gradient by up to a quarter, or by 0.04 × 10²¹ V/m² where it is small."]}, "run_times": {"this_property": ["r²SCAN single point with electric field gradients, 2 runs (8 atoms): 16 s (1,536 k-points) and 29 s (3,600 k-points) on 16 vCPUs (AMD EPYC).", "r²SCAN single point (8 atoms, 675 k-points): 37 s on 4 vCPUs (AMD EPYC).", "Together these used 14 vCPU-minutes."]}}